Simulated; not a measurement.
{"formula": "Cs5Ga3Se7", "space_group": "C2/m", "property": "relaxed structure and formation energy", "method": {"name": "r²SCAN+rVV10", "program": "dft", "known_error": "On compounds with a large volume per atom in our tests, it missed measured formation enthalpies by 0.06 eV per atom and volumes by 1.7% on average. Its competing phases and elements may have used any of our builds. Put on one zero, their energies agreed within 0.13 meV per atom in nine of ten, but about one magnetic run in fifty ended in another state."}, "notes": ["A learned potential took the relaxation's first steps, and DFT finished it. No distortion of lower symmetry was looked for, except any that an order of spins or orbitals brings, so the crystal may be unstable against one.", "The hull is built from a list of measured and predicted phases of these elements, in the same method. Most of those were relaxed by a learned potential and then loosely by DFT, which in a few left the potential's cell as it was.", "A label such as Cs1 counts that element's sites, in the structure's order.", "The formation energy is relative to bcc Cs, α-Ga and trigonal Se.", "Our list of phases has no other structure of this formula, so none was compared.", "The gap in r²SCAN+rVV10 is typically 20 to 30% too narrow, by our tests."], "structure": {"cell": {"a": 18.158, "b": 12.712, "c": 9.69, "beta": 108.6}, "sites": [["Cs", "4g", 0, 0.1478, 0], ["Cs", "4h", 0, 0.2866, 0.5], ["Cs", "4i", 0.4233, 0, 0.8066], ["Cs", "8j", 0.2321, 0.2052, 0.7814], ["Ga", "4i", 0.0717, 0, 0.4418], ["Ga", "4i", 0.2132, 0, 0.3158], ["Ga", "4i", 0.3479, 0, 0.1642], ["Se", "4i", 0.0663, 0, 0.6884], ["Se", "4i", 0.2031, 0, 0.0635], ["Se", "4i", 0.3517, 0, 0.4243], ["Se", "8j", 0.0968, 0.3454, 0.8944], ["Se", "8j", 0.1438, 0.1448, 0.3849]], "relaxed_in": "r²SCAN+rVV10", "before_relaxation": {"source": "a measured one from the Crystallography Open Database", "space_group": "C2/m", "cell": {"a": 18.233, "b": 12.889, "c": 9.668, "beta": 108.2}, "sites": [["Cs", "4g", 0, 0.1492, 0], ["Cs", "4h", 0, 0.2878, 0.5], ["Cs", "4i", 0.4245, 0, 0.8065], ["Cs", "8j", 0.2321, 0.2054, 0.781], ["Ga", "4i", 0.0718, 0, 0.4434], ["Ga", "4i", 0.2133, 0, 0.3174], ["Ga", "4i", 0.3474, 0, 0.1641], ["Se", "4i", 0.0649, 0, 0.6878], ["Se", "4i", 0.2038, 0, 0.0654], ["Se", "4i", 0.3503, 0, 0.4241], ["Se", "8j", 0.0978, 0.3471, 0.8945], ["Se", "8j", 0.1439, 0.1425, 0.386]]}}, "values": {"formation_energy_eV_per_atom": -1.236, "energy_above_hull_meV_per_atom": 7, "cohesive_energy_eV_per_atom": 3.36, "band_gap_eV": 2.61, "gap_is_direct": false, "least_direct_gap_eV": 2.63, "density_g_per_cm3": 4.47, "volume_Å3_per_atom": 35.33, "magnetic_order": "none", "dimensions_of_bonding": 3, "is_polar": false, "nearest_neighbours_Å": {"Ga–Se": 2.36, "Cs–Se": 3.41}, "neighbours": {"Cs1": "8 Se at 3.41 to 4.05 Å and 1 Cs at 3.76 Å", "Cs2": "8 Se at 3.63 to 4.08 Å and 2 Ga at 3.97 Å", "Cs3": "5 Se (1 at 3.51, 2 at 3.58 and 2 at 3.62 Å)", "Cs4": "8 Se at 3.48 to 4.29 Å, 2 Ga at 4.06 and 4.11 Å and 3 Cs (1 at 4.23, 1 at 4.29 and 1 at 4.35 Å)", "Ga1, Ga2 and Ga3": "4 Se at 2.36 to 2.50 Å [GaSe₄ tetrahedron, angles 95 to 116°]", "Se1 and Se2": "2 Ga at 2.39 to 2.50 Å (81 to 83° apart) and 6 Cs at 3.87 to 4.08 Å", "Se3": "2 Ga at 2.40 and 2.50 Å (82° apart) and 5 Cs (1 at 3.51, 2 at 3.73 and 2 at 4.29 Å)", "Se4": "1 Ga at 2.36 Å and 6 Cs at 3.41 to 3.74 Å", "Se5": "2 Ga at 2.42 and 2.44 Å (82° apart) and 4 Cs at 3.63 to 3.81 Å"}, "shortest_distances_of_other_pairs_Å": {"Ga–Ga": 3.15}, "lowest_mixture_of_other_formulas": [{"formula": "CsGaSe2", "space_group": "C2/c", "share_of_atoms": 0.533, "formation_energy_eV_per_atom": -1.182, "structure_is_from": "Alexandria"}, {"formula": "Cs3GaSe3", "space_group": "P2_1/c", "share_of_atoms": 0.467, "formation_energy_eV_per_atom": -1.312, "structure_is_from": "the Materials Project"}], "energy_above_that_mixture_meV_per_atom": 7}, "measured": ["Measured at an unlisted temperature: a = 18.233 Å, b = 12.889 Å, c = 9.668 Å and β = 108.20° (Zeitschrift für Kristallographie 166, 283, 1984; COD 8104424). The relaxed volume is 1.8% smaller. In the measured cell, the relaxed fractional coordinates put every atom within 0.04 Å of its measured place.", "Measured: volume 35.97 Å³/atom (diffraction)."], "notes_on_the_results": {"notes": ["Through their 4 Se, Ga1 and Ga2 each share edges with 2 Ga. Through its 4 Se, Ga3 shares an edge with 1 Ga. That count leaves out Cs.", "The relaxed crystal is itself among the listed phases, one from the Materials Project, and the Materials Project or the COD lists a sample in its space group.", "No moments survive from a start with parallel spins.", "The band gap is indirect, from Γ to a point near k = (0.04, 0, 0.35). At their nearest, the two edges' k-points lie 0.24 Å⁻¹ apart. The least direct gap lies at a point near k = (0.04, 0, 0.35). Here k is in the reciprocal axes of the conventional cell."]}, "run_times": {"relaxation_and_ground_state": ["r²SCAN+rVV10 single point (30 atoms, 9 k-points, spin-polarised): 21 s on 16 vCPUs (AMD EPYC).", "r²SCAN+rVV10 relaxation (30 atoms, 9 k-points, 6 steps): 65 s on 4 vCPUs (AMD EPYC).", "r²SCAN+rVV10 relaxation (30 atoms, 36 k-points, 2 steps): 4 s on one H100 GPU.", "r²SCAN+rVV10 single point with band energies (30 atoms, 12 k-points, bands at 34 k-points): 4 s on one H100 GPU.", "r²SCAN+rVV10 single point with band energies (30 atoms, 12 k-points, bands at 24 k-points): 47 s on 4 vCPUs (Intel Xeon 6975P-C).", "r²SCAN+rVV10 single point with band energies (30 atoms, 12 k-points, bands at 68 k-points): 48 s on 16 vCPUs (AMD EPYC).", "Together these used 26 vCPU-minutes and 7 s of an H100."]}}